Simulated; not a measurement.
{"formula": "Fe2CoGa", "space_group": "F-43m", "property": "magnetocrystalline anisotropy and orbital moments", "method": {"name": "r²SCAN with spin–orbit coupling, by second variation with a local stand-in for r²SCAN's exchange–correlation kernel in the spins' response", "program": "dft", "known_error": "We haven't tested its orbital moments against measurements."}, "notes": ["Orbital moments are means over a site's atoms, within atomic spheres, in second variation, and positive where parallel to the atom's spin.", "The finest k-mesh has 729 points, with 39 empty bands and a smearing of 0.1 eV.", "An element's sites are numbered as they come in the structure.", "The remaining notes are on the crystal's structure and ground state.", "r²SCAN puts the magnetic metals Cr, Fe and Co too low in energy beside many of their compounds, so one that has been made can seem unstable, most of all where that element is among its competing phases.", "r²SCAN can give a metal moments that are too large, or that the real one lacks, and can choose the wrong order."], "values": {"anisotropy_constant_MJ_per_m3": null, "spin_magnetisation_T": 1.58, "orbital_moments_μB": {"spins along a": {"Fe1": 0.073, "Fe2": 0.037, "Co": 0.076}}}, "measured": ["Measured on Fe2CoGa (L2_1, Fm-3m): saturation moment per atom 1.27 μB."], "structure": {"cell": {"a": 5.728}, "sites": [["Fe", "4a", 0, 0, 0], ["Fe", "4c", 0.25, 0.25, 0.25], ["Co", "4b", 0.5, 0.5, 0.5], ["Ga", "4d", 0.75, 0.75, 0.75]], "relaxed_in": "r²SCAN", "starting_structure": "a calculated one from the Materials Project"}, "ground_state": {"method": "r²SCAN", "program": "dft", "energy_above_hull_meV_per_atom": 69, "magnetic_order": "ferromagnetic"}, "notes_on_the_results": {"notes": ["Spin–orbit coupling is added to the collinear state by second variation. In r²SCAN the spin moments within atomic spheres are Fe1 2.49, Fe2 2.78, Co 1.52, Ga −0.08 μB.", "The crystal and its order are cubic, so to second order in the coupling no direction is favoured. The fourth-order constant that is left isn't calculated. In a metal it is usually some hundredths of a MJ/m³, but can be much more where an atom has a large orbital moment."]}, "run_times": {"this_property": ["r²SCAN single point with force-theorem magnetic anisotropy (4 atoms, 9×9×9 k-mesh, spin-polarised): 18 s on 4 vCPUs (AMD EPYC)."]}}